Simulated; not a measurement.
{"material": "amorphous Al₅₃Mg₄₇ oxynitride with 9% N", "nominal_atomic_percent": {"Al": 23.98, "Mg": 21.26, "N": 4.93, "O": 49.83}, "how_its_cells_were_made": "The learned potential PET-MAD-S 1.6 cooled 6 melts of about 101 atoms (starting temperature 3300 to 3600 K) at 73 to 230 K/ps, with its pressure corrected to DFT's, to 45% of their starting temperature, and then to 300 K in a few ps. VASP, in r²SCAN+rVV10 without spin, then relaxed each glass's atoms and volume at 0 K. Springs kept the hot anions from pairing. So fast a quench leaves more disorder than a real glass has, and the composition may really crystallise or unmix.", "cell": "Number 2 of 5. One cell's values scatter about the glass's.", "atoms_in_the_cell": {"Al": 23, "Mg": 21, "N": 5, "O": 48}, "structure": {"method": "A learned potential's quench, last relaxed in r²SCAN+rVV10 by our DFT code.", "cubic_cell_side_angstrom": 10.277, "positions_angstrom": {"Al": [[3.82, 7.63, 0.69], [6.9, 0.12, 0.92], [6.83, 7.2, 0.45], [6.31, 1.62, 3.8], [0.02, 0.47, 7.94], [2.94, 0.9, 7.8], [8.85, 1.78, 5.4], [4.63, 7.43, 3.69], [0.96, 5.61, 0.06], [3.95, 0.36, 0.26], [7.51, 6.79, 4.84], [8.94, 2.28, 0.49], [0.18, 4.53, 5.41], [3.34, 3.73, 6.71], [8.56, 9.37, 6.42], [3.43, 4.77, 10.1], [0.09, 7.29, 4.55], [5.36, 4.59, 4.26], [4.97, 1.23, 6.39], [1.53, 2.26, 10.06], [0.2, 10.13, 4.16], [5.17, 5.49, 7.41], [0.46, 7.8, 1.9]], "Mg": [[9.86, 3.59, 8.14], [1.78, 5.8, 7.46], [8.24, 5.26, 9.47], [1.58, 8.65, 9.04], [7.17, 3.79, 6.42], [4.89, 2.68, 9.13], [3.83, 2.74, 2.11], [6.92, 7.52, 7.82], [6.52, 3.89, 1.51], [4.15, 8.24, 8.27], [7.94, 9.1, 3.18], [7.18, 0.84, 8.37], [2.1, 2.02, 4.73], [5.42, 8.92, 5.84], [2.21, 5.37, 2.93], [8.84, 5.28, 2.51], [9.01, 8.9, 10.06], [9.67, 7.05, 7.59], [0.3, 2.89, 2.75], [3.64, 9.9, 3.44], [2.22, 8.92, 5.96]], "N": [[3.13, 1.58, 9.48], [3.32, 2.0, 6.4], [0.1, 5.51, 8.72], [2.67, 6.25, 0.64], [3.75, 4.66, 8.27]], "O": [[6.31, 7.92, 4.22], [7.27, 2.37, 5.03], [8.19, 7.51, 6.31], [6.98, 5.15, 4.69], [3.86, 0.83, 1.93], [1.77, 4.21, 6.12], [0.23, 6.21, 5.94], [8.53, 10.19, 4.79], [5.68, 0.61, 10.05], [4.74, 3.75, 0.55], [5.26, 0.56, 4.77], [8.01, 7.27, 9.37], [4.33, 8.3, 2.22], [8.39, 3.24, 1.89], [0.53, 8.52, 0.31], [9.25, 3.51, 6.25], [8.3, 0.63, 10.18], [5.27, 7.31, 9.93], [0.2, 8.81, 5.48], [4.28, 10.02, 7.28], [5.5, 3.15, 3.19], [1.82, 3.95, 0.13], [3.34, 9.05, 9.97], [2.37, 7.62, 7.59], [7.23, 5.67, 1.17], [9.95, 9.19, 2.75], [6.98, 0.65, 2.54], [9.6, 9.08, 8.12], [0.48, 1.97, 8.67], [10.15, 6.15, 1.33], [5.21, 7.2, 7.01], [2.32, 3.3, 3.17], [0.04, 1.71, 4.39], [0.32, 1.94, 1.03], [4.84, 4.4, 5.93], [1.37, 7.17, 3.33], [0.03, 4.59, 3.7], [8.38, 3.29, 9.43], [8.92, 0.95, 7.0], [1.59, 10.13, 7.56], [6.0, 2.16, 7.52], [8.81, 7.02, 3.71], [4.27, 5.73, 3.51], [3.78, 8.4, 4.85], [6.85, 5.21, 7.84], [6.92, 9.5, 7.21], [1.98, 0.08, 4.33], [7.38, 8.7, 1.2]]}}, "density": {"method": "The volume that VASP's r²SCAN+rVV10 gave after the learned potential's quench.", "known_error": "It was 4% from the measured density (root mean square) in 45 oxide glasses and dense films.", "g_per_cm3": 3.01}, "thermal_conductivity": {"method": "Calculated by the harmonic theory of Allen and Feldman, in r²SCAN+rVV10 without spin, by our plane-wave PAW DFT code. That relaxed the cell's atoms again at its volume, to 0.003 eV/Å, and found its force constants by perturbation theory, at 500 eV and Γ. They were interpolated to 4×4×4 wavevectors, with the long-ranged forces of the Born charges. A mode's diffusivity sums its couplings to the others by the heat flux, and we gave that sum's delta function a Gaussian's standard deviation of 1.4 meV, which is four spacings of the lower half of the modes. The modes have Bose–Einstein statistics, and the structure is frozen at every temperature. Anharmonicity, the long free paths of sound waves, any electrons' heat and a film's interfaces are left out.", "known_error": "It usually reads low, and it failed its check on films. For about 55 bulk oxide glasses at room temperature, it gave a median 0.8 of the measured value, and 0.65 to 1.1 for eight in ten. About a quarter of those were measured as diffusivities, which we multiplied by our own heat capacities. For 19 oxide and nitride films the median was 0.8 too, but that range was 0.5 to 1.6, and it predicted the changes between one laboratory's films no better than assuming none. In–Zn and In–Ga–Zn oxides read 0.45 to 0.75, and no oxide of Hf or Zr could be checked. Other temperatures are nearly unchecked, and the cold values can be much lower still, as Si₃N₄'s was at 100 K.", "at_300_k_w_per_m_k": 1.48, "along_x_y_and_z_at_300_k_w_per_m_k": [1.46, 1.5, 1.46], "by_temperature_w_per_m_k": {"100 K": 0.617, "150 K": 0.952, "200 K": 1.19, "250 K": 1.36, "300 K": 1.48, "400 K": 1.62, "500 K": 1.7, "600 K": 1.75}}, "dielectric_response": {"method": "Perturbation theory in r²SCAN+rVV10 by our DFT code, on a shifted 2×2×2 mesh, with the ions' part from the harmonic modes at Γ. One soft mode can dominate that part in a cell.", "known_error": "These weren't themselves checked against measurements. In 356 oxide cells both constants were a median 2% above those of a method in VASP, whose static constant erred by about 25% against measured oxides. That one was 1.6 to 1.8 times too high for five of nine films with much La or Zr, and only 0.4 to 0.6 of the four highest measured constants, those of Nb₂O₅, SrTa₂O₆, LaLuO₃ and a bismuth borate.", "electronic_dielectric_constant": 2.97, "static_dielectric_constant": 10.3, "mean_born_charges_e": {"Al": 2.55, "Mg": 2.0, "N": -2.13, "O": -1.88}}, "notes_on_the_results": {"remarks": ["1 of the 6 melts showed Bragg peaks at first, and ended amorphous only when cooled again, faster.", "One melt gave no relaxation. The relaxation stalled."]}, "run_times": ["r²SCAN+rVV10 relaxation, perturbation theory with a field and Allen–Feldman sums in our DFT code (97 atoms): 331 s on 16 vCPUs (AMD EPYC)."]}